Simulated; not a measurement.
{"formula": "CsPBr3", "space_group": "P-1", "property": "refractive index and optical absorption", "method": {"name": "r²SCAN+rVV10 by independent particles, moved to HSE06's gap, without excitons, local fields, phonons or spin–orbit coupling", "program": "dft", "known_error": "In our tests on 54 crystals with direct gaps over 1.2 eV, it missed the refractive index measured below the gap by 3% on average, while Abbe numbers were about a quarter too high, and absorption near the edge was often only half the measured."}, "notes": ["Local fields, which are strong in a molecule or a molecular ion, would lower the index most along its bonds, and can halve the birefringence.", "The onsets share the error of HSE06's gap. In our tests on 150 semiconductors to which it gave 1 to 4 eV, HSE06 missed the measured gap by 0.3 eV on average, and was up to about 1 eV too narrow in ionic ones.", "Coordinates of k are in the reciprocal axes of the conventional cell.", "The remaining notes are on the crystal's structure and ground state.", "The gap of a halide in r²SCAN+rVV10 is typically 25 to 35% too narrow, by our tests."], "caution": "The crystal's structure or ground state is in some doubt; see the notes after the results.", "structure": {"cell": {"a": 6.193, "b": 6.975, "c": 8.699, "alpha": 68.42, "beta": 91.19, "gamma": 89.93}, "sites": [["Cs", "2i", 0.256, 0.1723, 0.1494], ["P", "2i", 0.1821, 0.5106, 0.4909], ["Br", "2i", 0.2283, 0.1635, 0.6096], ["Br", "2i", 0.2293, 0.6056, 0.7117], ["Br", "2i", 0.2519, 0.7235, 1.0515]], "relaxed_in": "r²SCAN+rVV10", "starting_structure": "a calculated one from the Alexandria database"}, "values": {"refractive_index_at_long_wavelengths": 1.99, "electronic_permittivity": 3.96, "refractive_index_at_589_nm": 2.1, "refractive_index_at_589_nm_by_polarisation": {"at 21° from a": 1.88, "at 39° from b": 2.07, "at 19° from c": 2.33}, "birefringence_at_long_wavelengths": 0.33, "birefringence_at_589_nm": 0.446, "abbe_number": null, "onset_of_direct_absorption_at_1_per_μm_eV": 2.65, "onset_above_band_gap_eV": 0.04, "onset_of_direct_absorption_at_10_per_μm_eV": 3.4, "direct_absorption_at_589_nm_per_μm": 0, "efficiency_of_an_ideal_solar_cell_0.5_μm_thick_by_direct_absorption_percent": 9.3}, "ground_state": {"method": "r²SCAN+rVV10", "program": "dft", "energy_above_hull_meV_per_atom": 78, "magnetic_order": "none"}, "notes_on_the_results": {"notes": ["Every transition is moved up by 0.70 eV, which makes the least direct gap 2.61 eV, as in HSE06. That is also its band gap.", "The transition across r²SCAN+rVV10's least direct gap, at the zone-boundary point k = (0.5, 0, −0.5), is weak: its Kane energy 2|p|²/m is 0.61 eV, as a mean over polarisations. The first transition at that point whose mean Kane energy is 1 eV or more lies 2.01 eV higher.", "Some polarisation reaches 1 per μm at 2.61 eV, and at 3.12 eV all of them do, a spread of 0.51 eV. The first polarisation lies at 31° from c and the last at 39° from a, 88° apart.", "Up to 10 eV, the mean ε₂, smoothed by 0.1 eV, has peaks of 3.0 at 4.6 eV, 3.1 at 5.5 eV, 5.5 at 8.3 eV and 4.4 at 9.8 eV.", "The mean index rises by 0.1345 from 656 to 486 nm, for an Abbe number of 8.2, which doesn't count, since the crystal absorbs at or near those wavelengths.", "Sunlight (AM1.5G) offers 4.9 mA/cm² above the band gap of 2.61 eV, of which a film 500 nm thick on a mirror, with no reflection at its front, absorbs 4.4. With only the radiative loss of a perfect absorber with that gap, a film's efficiency would be 9.3%.", "The remaining notes are on the crystal's structure and ground state.", "The crystal's relaxation moved far from the starting structure."]}, "run_times": {"this_property": ["HSE06 single point with band energies (10 atoms, 36 k-points, bands at 7 k-points): 25 s on 16 vCPUs (Intel Xeon).", "r²SCAN+rVV10 single point with independent-particle optics (10 atoms, 48 k-points, 95 bands, k·p interpolation between the k-points): 74 s on 4 vCPUs (Intel Xeon).", "r²SCAN+rVV10 single point with independent-particle optics (10 atoms, 48 k-points, 1 k-point for the optics, 21 empty bands): 50 s on 4 vCPUs (Intel Xeon).", "Together these used 15 vCPU-minutes."]}}